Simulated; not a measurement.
{"material": "amorphous P₀.₉Ti₀.₁O₂.₄₅ on Ge₇Sn", "family": "amorphous insulators on silicon, germanium and other cubic channels", "design": {"channel": "Ge7Sn", "host": "P", "guest": "Ti", "share": 0.1, "nitrogen": 0}, "what": "one cell of amorphous P₀.₉Ti₀.₁O₂.₄₅", "formula": "Ti3O76P28", "method": "Quenched from the melt with the learned potential PET-MAD, which also gave the vibrations, and relaxed with its cell in r²SCAN (our DFT code). The gap with vibrations is from one snapshot, so its difference from the gap at rest is noisy. A gap is at Γ. It passes over one filled level for every 20 anions, and up to as many empty ones that are spread over fewer than ten atoms. The optical permittivity is from r²SCAN in VASP.", "check_against_measurements": {"summary": "This method failed its check, against internal photoemission from one group on 12 channels and photoemission from seven groups on silicon. Between channels, a change in the insulator's conduction edge over the channel's valence edge was 0.68 eV off (root mean square), where 0.5 was allowed and predicting no change gives 0.70. A change of insulator was 0.69 eV off for electrons, against 0.64, and 0.87 for holes, against 0.92. Without silica, both were about twice as far off as predicting no change. Against internal photoemission, the conduction edges of insulators other than silica lay 0.5 eV too low on silicon, on average, and 0.5 eV too high on germanium. Barriers for holes were 0.7 eV too high on average, and Al₂O₃'s and HfO₂'s on silicon 0.9 to 2.3 eV too high. Nine of the alloy channels weren't compared, SiGe among them. The channel's gap, which the barrier for electrons subtracts, is unchecked, as are the density, the permittivity and the bonds.", "properties": {}}, "caveats": ["By our own rule, a cell is partly crystallised if its cations' strongest Bragg peak is over half a perfect crystal's. Glassy ones have 0.15 to 0.4 of it, and some lie between.", "The hybrid's gaps of these glasses can miss those of real films by about 2 eV either way. Silica's is 9.9 eV against a measured 8.9 (Afanas'ev and Stesmans, 2000)."], "quench_ps": 13.8, "partly_crystallised": false, "density_g_cm3": 1.882, "optical_permittivity_zz": 2.028, "gap_ev": {"r2scan": 3.07, "hse06": 4.36, "dielectric_dependent_pbe0": 7.68, "dielectric_dependent_pbe0_with_vibrations": 7.671}, "cations": {"P": {"anions_around": 4.036, "median_bond_angstrom": 1.582}, "Ti": {"anions_around": 6.0, "median_bond_angstrom": 1.949}}, "largest_force_left_ev_angstrom": 0.086, "structure_from_learned_potential": {"lattice_angstrom": [[12.861, 0.0, 0.0], [0.0, 12.861, 0.0], [0.0, 0.0, 12.861]], "sites_fractional": [["O", 0.2178, 0.3528, 0.4307], ["O", 0.2613, 0.2293, 0.785], ["O", 0.6583, 0.8287, 0.7511], ["O", 0.9987, 0.9481, 0.7483], ["O", 0.5229, 0.6878, 0.8371], ["O", 0.4946, 0.4971, 0.827], ["O", 0.7987, 0.6948, 0.7682], ["O", 0.5397, 0.558, 0.4612], ["P", 0.5343, 0.5795, 0.3479], ["O", 0.1731, 0.5343, 0.501], ["P", 0.7376, 0.6578, 0.3803], ["O", 0.0823, 0.7716, 0.6349], ["O", 0.2488, 0.387, 0.6221], ["Ti", 0.715, 0.1829, 0.3534], ["O", 0.3135, 0.8684, 0.5599], ["O", 0.4994, 0.2027, 0.5247], ["P", 0.5601, 0.5873, 0.8912], ["O", 0.9686, 0.9131, 0.5575], ["O", 0.6852, 0.5815, 0.6577], ["O", 0.8877, 0.1149, 0.1129], ["P", 0.5205, 0.2886, 0.437], ["P", 0.5507, 0.0872, 0.5151], ["P", 0.028, 0.2677, 0.5836], ["O", 0.6588, 0.105, 0.4729], ["O", 0.0652, 0.3763, 0.5472], ["O", 0.6506, 0.0383, 0.2915], ["P", 0.0288, 0.8061, 0.5287], ["O", 0.7659, 0.4059, 0.5828], ["O", 0.6312, 0.6373, 0.3078], ["O", 0.5354, 0.8558, 0.9623], ["P", 0.6964, 0.2534, 0.7899], ["O", 0.5122, 0.4799, 0.276], ["O", 0.4124, 0.3431, 0.4301], ["O", 0.4338, 0.1483, 0.74], ["O", 0.7772, 0.2614, 0.8662], ["O", 0.9554, 0.5953, 0.1557], ["P", 0.5773, 0.9715, 0.2382], ["O", 0.4251, 0.8351, 0.7215], ["O", 0.3298, 0.8499, 0.2936], ["P", 0.4249, 0.878, 0.2423], ["O", 0.5252, 0.9895, 0.8115], ["O", 0.886, 0.2973, 0.1953], ["O", 0.4298, 0.6313, 0.3079], ["Ti", 0.652, 0.4907, 0.5466], ["P", 0.1877, 0.1708, 0.7004], ["P", 0.9124, 0.953, 0.6591], ["P", 0.3772, 0.7822, 0.6235], ["O", 0.6757, 0.5697, 0.8536], ["O", 0.1425, 0.8482, 0.4917], ["O", 0.3116, 0.2754, 0.2708], ["Ti", 0.5322, 0.8318, 0.8176], ["O", 0.0925, 0.247, 0.6907], ["P", 0.8033, 0.2937, 0.586], ["P", 0.83, 0.3822, 0.2582], ["O", 0.2433, 0.1345, 0.6099], ["O", 0.7262, 0.242, 0.6716], ["O", 0.7404, 0.5599, 0.4485], ["O", 0.6099, 0.9385, 0.1246], ["O", 0.4563, 0.001, 0.2244], ["O", 0.7973, 0.2343, 0.4886], ["O", 0.1364, 0.0846, 0.7743], ["O", 0.4178, 0.3381, 0.7539], ["P", 0.8798, 0.5551, 0.2274], ["P", 0.3098, 0.3487, 0.3558], ["O", 0.5994, 0.3653, 0.477], ["O", 0.8353, 0.5022, 0.7645], ["O", 0.9136, 0.4611, 0.3074], ["O", 0.839, 0.857, 0.6841], ["O", 0.9695, 0.7371, 0.4634], ["O", 0.32, 0.4698, 0.3197], ["P", 0.396, 0.5246, 0.2424], ["O", 0.3673, 0.5339, 0.1349], ["O", 0.9149, 0.2939, 0.6347], ["O", 0.6208, 0.1552, 0.805], ["O", 0.6279, 0.7428, 0.1008], ["O", 0.8607, 0.0526, 0.651], ["O", 0.8232, 0.6415, 0.2927], ["O", 0.1796, 0.9315, 0.6727], ["O", 0.7174, 0.1977, 0.197], ["P", 0.1979, 0.8301, 0.6038], ["O", 0.737, 0.761, 0.4245], ["O", 0.445, 0.7111, 0.5683], ["P", 0.8351, 0.1738, 0.1925], ["O", 0.8044, 0.8597, 0.8818], ["P", 0.1182, 0.9621, 0.7752], ["O", 0.5618, 0.2354, 0.3418], ["O", 0.5432, 0.572, 0.0008], ["O", 0.538, 0.4408, 0.644], ["O", 0.4809, 0.0084, 0.4749], ["O", 0.2622, 0.7396, 0.6627], ["P", 0.7754, 0.8148, 0.7828], ["P", 0.7547, 0.5801, 0.7567], ["P", 0.5171, 0.4077, 0.7516], ["P", 0.1853, 0.4271, 0.536], ["O", 0.4071, 0.2292, 0.921], ["P", 0.5617, 0.8299, 0.0755], ["O", 0.4462, 0.8287, 0.1302], ["O", 0.7894, 0.4752, 0.1845], ["O", 0.5753, 0.0662, 0.6388], ["O", 0.8465, 0.142, 0.3116], ["O", 0.5415, 0.8641, 0.2936], ["O", 0.0287, 0.1808, 0.5124], ["P", 0.538, 0.0851, 0.75], ["O", 0.7512, 0.3414, 0.3319], ["P", 0.379, 0.2352, 0.8126], ["O", 0.6114, 0.3456, 0.7983], ["O", 0.1504, 0.9118, 0.8698]]}, "structure_after_r2scan": {"lattice_angstrom": [[12.234, 0.208, -0.697], [0.208, 11.957, 0.611], [-0.697, 0.611, 13.507]], "sites_fractional": [["O", 0.184, 0.4026, 0.4313], ["O", 0.3024, 0.1875, 0.7713], ["O", 0.6936, 0.8013, 0.7529], ["O", 0.0215, 0.9602, 0.6981], ["O", 0.6188, 0.634, 0.8682], ["O", 0.5829, 0.4277, 0.879], ["O", 0.8517, 0.6673, 0.8122], ["O", 0.5203, 0.6085, 0.5284], ["P", 0.4933, 0.6657, 0.4256], ["O", 0.1879, 0.545, 0.559], ["P", 0.7136, 0.7222, 0.4316], ["O", 0.0658, 0.7044, 0.6424], ["O", 0.2762, 0.3424, 0.6064], ["Ti", 0.6935, 0.2364, 0.3431], ["O", 0.3219, 0.7206, 0.6065], ["O", 0.4775, 0.212, 0.4939], ["P", 0.6716, 0.5205, 0.9153], ["O", 0.9698, 0.8748, 0.5397], ["O", 0.7324, 0.5845, 0.6755], ["O", 0.8019, 0.2291, 0.0832], ["P", 0.4989, 0.3307, 0.4389], ["P", 0.5288, 0.0902, 0.4729], ["P", 0.043, 0.2487, 0.5822], ["O", 0.6273, 0.1152, 0.417], ["O", 0.0702, 0.3754, 0.57], ["O", 0.6267, 0.064, 0.2293], ["P", 0.0244, 0.7531, 0.5289], ["O", 0.7817, 0.4054, 0.5797], ["O", 0.5804, 0.7499, 0.397], ["O", 0.5612, 0.8418, 0.9351], ["P", 0.7427, 0.1721, 0.7703], ["O", 0.4736, 0.5861, 0.3367], ["O", 0.3852, 0.3954, 0.4266], ["O", 0.4794, 0.1416, 0.7018], ["O", 0.8491, 0.1529, 0.8255], ["O", 0.8309, 0.732, 0.1584], ["P", 0.5503, 0.0035, 0.1683], ["O", 0.4314, 0.7332, 0.7722], ["O", 0.258, 0.9611, 0.1318], ["P", 0.3732, 0.9511, 0.1228], ["O", 0.5183, 0.9314, 0.735], ["O", 0.8327, 0.3933, 0.1916], ["O", 0.3743, 0.7212, 0.3967], ["Ti", 0.6597, 0.5055, 0.576], ["P", 0.2241, 0.1209, 0.6959], ["P", 0.9178, 0.9262, 0.6279], ["P", 0.3635, 0.6487, 0.7123], ["O", 0.7662, 0.4886, 0.8497], ["O", 0.1494, 0.7771, 0.5144], ["O", 0.2597, 0.3615, 0.2674], ["Ti", 0.5671, 0.7802, 0.8174], ["O", 0.1156, 0.1973, 0.6835], ["P", 0.8069, 0.2804, 0.5786], ["P", 0.7886, 0.4662, 0.2677], ["O", 0.2713, 0.0863, 0.6099], ["O", 0.733, 0.2227, 0.6573], ["O", 0.7163, 0.5969, 0.4694], ["O", 0.6053, 0.9306, 0.0927], ["O", 0.4441, 0.0639, 0.1015], ["O", 0.7813, 0.2349, 0.4817], ["O", 0.1956, 0.0208, 0.7746], ["O", 0.4596, 0.309, 0.7885], ["P", 0.7948, 0.6617, 0.2396], ["P", 0.2701, 0.4176, 0.3572], ["O", 0.5743, 0.3952, 0.5055], ["O", 0.9211, 0.4904, 0.7411], ["O", 0.8772, 0.557, 0.295], ["O", 0.8741, 0.8181, 0.6845], ["O", 0.9589, 0.6892, 0.4612], ["O", 0.2698, 0.5542, 0.3375], ["P", 0.3495, 0.6437, 0.3015], ["O", 0.3249, 0.7032, 0.2038], ["O", 0.9271, 0.2559, 0.6277], ["O", 0.6705, 0.0633, 0.7609], ["O", 0.564, 0.7207, 0.1024], ["O", 0.8407, 0.021, 0.6017], ["O", 0.7547, 0.7304, 0.324], ["O", 0.1978, 0.8602, 0.6741], ["O", 0.6579, 0.2917, 0.2017], ["P", 0.1953, 0.7376, 0.6334], ["O", 0.7532, 0.8067, 0.4943], ["O", 0.4176, 0.5388, 0.7156], ["P", 0.7767, 0.2672, 0.1765], ["O", 0.8566, 0.8677, 0.8635], ["P", 0.1334, 0.9082, 0.7581], ["O", 0.5432, 0.314, 0.3423], ["O", 0.7001, 0.5032, 0.0218], ["O", 0.6001, 0.4169, 0.6926], ["O", 0.4482, 0.012, 0.4406], ["O", 0.2393, 0.6573, 0.7379], ["P", 0.8192, 0.7973, 0.7868], ["P", 0.8261, 0.5544, 0.763], ["P", 0.5768, 0.3586, 0.7885], ["P", 0.1927, 0.4232, 0.5533], ["O", 0.4718, 0.114, 0.8908], ["P", 0.539, 0.829, 0.0461], ["O", 0.4121, 0.8739, 0.0414], ["O", 0.7043, 0.5666, 0.2197], ["O", 0.5862, 0.0495, 0.5875], ["O", 0.8173, 0.1997, 0.2811], ["O", 0.4678, 0.9149, 0.2174], ["O", 0.044, 0.1827, 0.4984], ["P", 0.5609, 0.0388, 0.6961], ["O", 0.7484, 0.398, 0.353], ["P", 0.4291, 0.1801, 0.7991], ["O", 0.6593, 0.2535, 0.8174], ["O", 0.1258, 0.8351, 0.8476]]}, "run_times": ["r²SCAN and HSE06 on the channel's crystal in our DFT code (8 atoms): 55 s on 16 vCPUs (Intel Xeon).", "melt, quench and vibrations of the glass with PET-MAD, 6 runs (107 atoms): 1,112 to 1,223 s each on 4 vCPUs (Intel Xeon).", "r²SCAN relaxation of the glass in our DFT code, 6 runs (107 atoms): 499 to 1,211 s each on 16 vCPUs (AMD EPYC, Intel Xeon).", "levels of the glass in our DFT code, once with HSE06 and twice with dielectric-dependent PBE0, 6 runs (107 atoms): 245 to 419 s each on 16 vCPUs (AMD EPYC, Intel Xeon).", "melt and quench of the insulator on the channel with PET-MAD, 10 runs (242 atoms): 540 to 1,627 s each on 16 vCPUs (AMD EPYC, Intel Xeon).", "r²SCAN relaxation of the stack in our DFT code, 10 runs (242 atoms): 403 to 957 s each on 16 vCPUs (AMD EPYC, Intel Xeon)."]}